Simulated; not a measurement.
{"formula": "Y2S", "space_group": "P4/nmm", "property": "plasma frequency and Fermi velocity", "method": {"name": "r²SCAN+rVV10", "program": "The DFT code and BoltzTraP2 26.3.1", "known_error": "In our tests on 28 metals, its plasma frequencies missed the measured ones by 13% in the median and were mostly too high, most of all in the magnets Fe and FeSn, at 1.7 and 2.6 times the measured."}, "notes": ["BoltzTraP2 interpolated the bands from 200 irreducible k-points. The sums over the Fermi surface are at 300 K, without spin–orbit coupling. The plasma frequency is Drude's, unscreened. All electrons are taken to have one mean free path λ, which isn't calculated. Correlations that make electrons heavier are left out.", "These are the figures of the magnetic order that is given, and can change much with that order."], "caution": "The crystal's structure or ground state is in some doubt; see the notes after the results.", "structure": {"origin_choice": 2, "cell": {"a": 3.895, "c": 10.13}, "sites": [["Y", "2c", 0.25, 0.25, 0.104], ["Y", "2c", 0.25, 0.25, 0.6429], ["S", "2c", 0.25, 0.25, 0.3749]], "relaxed_in": "r²SCAN+rVV10", "starting_structure": "a calculated one from the Open Quantum Materials Database"}, "values": {"plasma_frequency_eV": 2.48, "rms_fermi_velocity_1e5_m_per_s": 4.29, "resistivity_times_mean_free_path_1e-16_ohm_m2": 35.7, "lowest_plasma_frequency_eV": 1.07, "highest_plasma_frequency_eV": 2.94, "resistivity_times_mean_free_path_along_best_axis_1e-16_ohm_m2": 25.3, "resistivity_times_mean_free_path_along_worst_axis_1e-16_ohm_m2": 191}, "ground_state": {"method": "r²SCAN+rVV10", "program": "dft", "energy_above_hull_meV_per_atom": 9, "magnetic_order": "antiferromagnetic"}, "notes_on_the_results": {"notes": ["The plasma frequency is 2.94 eV in the ab plane and 1.07 along c, with a root mean square of 2.48. On their own k-mesh, these sums have 0.33 states per eV and atom at the Fermi level.", "The resistivity times λ is 25.3 × 10⁻¹⁶ Ω m² in the ab plane and 191 along c, with a harmonic mean of 35.7.", "The remaining notes are on the crystal's structure and ground state.", "Only some starts reach its moments, and DFT often gives such a metal moments that the real one lacks, so this one's may not be real."]}, "run_times": {"this_property": ["r²SCAN+rVV10 single point with band energies, 5 runs (12 atoms, 324 k-points, spin-polarised): from 13 s (bands at 44 k-points) to 31 s (bands at 320 k-points) on 16 vCPUs (AMD EPYC), summing to 1.9 min.", "BoltzTraP2, band interpolation and Boltzmann transport, 3 runs (12 atoms, 16 bands): from 4 s (44 irreducible k-points) to 6 s (200 irreducible k-points) on 4 vCPUs (Intel Xeon), summing to 15 s.", "Together these used 32 vCPU-minutes."]}}